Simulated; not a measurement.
{"step": "Pt(CH3)3(Cp)* → Pt(CH2)(CH3)2(Cp)* + H*", "covered_by": "I*, 9 in the cell, or 5.7 a nm²", "abbreviations": {"Cp": "cyclopentadienyl, C5H5"}, "face": "PtSi(011)", "about": "Part of a network of reactions for the thermal atomic layer deposition of PtSi on itself. The slab was cut from the crystal at rev-vdW-DF2's lattice (a = 5.657, b = 3.626, c = 5.967 Å), and is 8.2 Å thick, with its lowest 50% of atoms held and Si outermost. In rev-vdW-DF2 it had the lowest surface energy of 37 endings of 9 low-index faces that aren't polar, each in its smallest cell, at chemical potentials midway between those of the film's equilibria with its two neighbouring solids. In rev-vdW-DF2's tests of this slab with Cl, CO and an adatom, a finer k-mesh than the energies' moved an energy of adsorption by up to 0.02 eV (1.4%), and more held layers by 0.11 eV (9.7%), where the percentages are of those energies' mean size.", "method": "Plane-wave PAW DFT in our DFT code. rev-vdW-DF2 made the structures and vibrations, from starts that learned potentials proposed, and r²SCAN+rVV10, optB88-vdW and RPBE are single points on those structures. optB88-vdW is close kin to rev-vdW-DF2, so their agreement shows little. RPBE has no dispersion, so it binds large fragments too weakly, to the slab and to each other. A star marks what is adsorbed. Energies are electronic, with no zero-point energy unless they say so. PET-MAD ran with D3 dispersion. The slab is Pt48Si48, with its lowest 48 atoms held, in a cell of 1.58 nm² by 30 Å, with a dipole correction. Its k-mesh is 2×2 shifted for structures and 2×2 shifted for energies, which are extrapolated from a Gaussian smearing of 0.2 eV. Each energy had a search for lower electronic states. rev-vdW-DF2's also tested for a magnet, and the other methods have spin only where it found one. In a bond or a structure the slab's atoms are marked (s) and the layer's (l), and z is from the slab's highest atom under the layer alone. Atoms count as bonded within 1.22 times the sum of their covalent radii plus 0.1 Å, and hollows of different stacking aren't told apart. Wavenumbers are with the slab held still, so by the reduced mass the stretch of a bond to one of its atoms is too low, by up to about half where that atom is much the lighter. The layer is held still too, so the stretch of a heavy atom's bond to one of its light atoms can be several times too low. The layer's copies are spectators, and whatever the equation names is added to them. Every structure has that same count, which stay whole on the slab but are arranged anew, and its energy is taken against the layer alone, as its own search arranged it, which needn't be the lowest way. What is added can squeeze the spectators into the rest of a small cell, which can cost more than on a wide face at this coverage. Only a metal atom that is added, bare or in a complex, may bond to spectators, and not if one of its ligands is their like. Any other bond to one counts as another species, and so as another step. Whether such a layer would form, or last at a process's temperature, isn't tested here. Each reactant and product is at its lowest found, in a cell of its own with the whole layer. But Pt(CH3)3(Cp)* was sought by landing the free molecule, so a lower form may lie behind a barrier. A path may pass through such a form, and the values still count from the given one.", "the_layer_alone_in_rev-vdW-DF2": {"copies_by_their_bonds": {"I to 1 Si": 8, "I to 2 Pt and 1 Si": 1}, "it_rebuilds_the_face": "It moves atoms of the slab by up to about 0.9 Å."}, "search": "The learned potential PET-MAD began 18 scans and 40 guesses with the bonds half made, tried tops in 112 further arrangements of the spectators, and refined the lowest. DFT tried 1 of its lowest paths, and a lower one may exist. Moves between sites, of the spectators too, are taken to be faster than the step.", "known_errors": ["Against 15 barriers of small molecules on Ru, Rh, Ir and NiAl, derived from measurements (three are those of functionals that match molecular beams, one of them RPBE), the mean absolute error was 0.41 eV (46% of the mean size) in rev-vdW-DF2, 0.50 (55%) in r²SCAN+rVV10, 0.35 (39%) in optB88-vdW and 0.16 (18%) in RPBE. On average rev-vdW-DF2 put the 7 from the gas 0.56 eV (77%) too low, the 5 splittings on the surface 0.29 eV (31%) too low and the 3 recombinations 0.28 eV (22%) too high. In rev-vdW-DF2, 29 differences between them of over 0.2 eV (0.87 on average) were 58% off, and 86% had the right sign. So rev-vdW-DF2 missed our pass mark (0.2 eV and 25%, with differences under 50% off and 85% right in sign). RPBE met it. Trends between faces are barely tested. No measured case had a halogen, a precursor or a large ligand, or was on Mo or a silicide.", "In all 26 whole reactions that were checked against tabulated enthalpies (of metal halides, carbonyls and RuO₄), all four methods put the way from the gaseous precursor to the film too far uphill, by a mean 1.6 to 1.9 eV a molecule (47% to 57% of the mean size). Their spread doesn't show this error, and how it's shared among the steps is unknown.", "That check is of clean faces. Among spectators only two values were checked, water's binding among O on Ru and CO's barrier to burning among O on Rh (with 0.44 of a layer, against the measured 0.5), and the mean absolute error was 0.18 eV (20% of the mean size) in rev-vdW-DF2, 0.33 (37%) in r²SCAN+rVV10, 0.18 (21%) in optB88-vdW and 0.27 (30%) in RPBE. These are too few for a pass.", "A lower arrangement may exist. A fragment that is no step's reactant has seldom had such a start.", "Of 161 random states and tops on covered faces, a search twice as long from another seed found one lower by over 0.1 eV for 29 (18%), by 1.12 eV at most, and only a higher one for 25. It found one for 1 of the 2 that had none.", "In 14 random cases with no spin in the narrower cells, VASP's r²SCAN+rVV10 gave the saddles' heights over their two ends within 0.008 eV of this program's on average (1.0% of their mean size), and 0.04 eV at worst."], "outcome": "The top is a saddle that was converged on DFT's forces, with a negative curvature along its mode. DFT relaxations from its two sides gave the structures before and after it. Those could stop at 0.05 eV/Å, so either may be a shelf and no true minimum.", "top_above_the_reactants_eV": {"covered": {"rev-vdW-DF2": 2.35, "r²SCAN+rVV10": 2.5, "optB88-vdW": 2.44, "RPBE": 3.17, "range": "0.82 eV, 31% of their mean size (0.15 eV without RPBE)"}, "clean": {"r²SCAN+rVV10": 1.15, "optB88-vdW": 1.19, "RPBE": 1.34}}, "top_above_the_free_molecule_eV": {"covered": {"rev-vdW-DF2": 1.92, "r²SCAN+rVV10": 1.99, "optB88-vdW": 1.85, "RPBE": 3.42, "range": "1.57 eV, 68% of their mean size (0.14 eV without RPBE)", "signs": "agree"}, "clean": {"r²SCAN+rVV10": 0.09, "optB88-vdW": 0.28, "RPBE": 1.46}}, "rise_of_the_top_from_the_clean_face_eV": {"r²SCAN+rVV10": 1.9, "optB88-vdW": 1.56, "RPBE": 1.96, "signs": "agree"}, "rates": {"about": "By transition-state theory, at kT/h over the highest in free energy of the top and the two sides, with no tunnelling, diffusion or count of equivalent paths. Where two fragments meet, a constant is per site, and is to be multiplied by both coverages. The adsorbate's atoms vibrate harmonically on a rigid slab, with imaginary modes and those under 50 cm⁻¹ raised to that, which understates the entropy of what is loosely bound. They leave out the layer's own vibrations and the entropy of its arrangements. The products apart have no energy here, so no rise to them is counted.", "°C": [200, 300, 400], "forward": {"rev-vdW-DF2_zero_point_change_to_the_top_eV": -0.14, "rev-vdW-DF2_prefactor_over_the_top_at_300_°C_per_s": "2.2e+11", "log10_rate_constant_per_s": {"rev-vdW-DF2": [-12.2, -8.1, -5.2], "r²SCAN+rVV10": [-13.8, -9.4, -6.3], "optB88-vdW": [-13.1, -8.9, -5.8], "RPBE": [-20.9, -15.3, -11.3], "range": [8.7, 7.2, 6.1], "range_without_RPBE": [1.6, 1.3, 1.1]}}, "from_the_gas": {"about": "Of an ideal gas that is trapped at every collision, and then either leaves or takes this step, on 15 sites a nm². It assumes a free way to where the path begins, which may be a ready hole in the layer, so the real chance may be orders of magnitude lower.", "collisions_per_site_and_s_at_10_Pa": [4600.0, 4200.0, 3900.0], "log10_chance_per_collision_if_the_way_in_is_free": {"rev-vdW-DF2": [-26.2, -22.7, -20.2], "r²SCAN+rVV10": [-27.0, -23.3, -20.7], "optB88-vdW": [-25.4, -22.1, -19.6], "RPBE": [-42.2, -35.9, -31.4], "range": [16.8, 13.8, 11.8], "range_without_RPBE": [1.6, 1.2, 1.1]}}}, "in_rev-vdW-DF2": {"apart": {"Pt(CH3)3(Cp)*": "it lies clear of the slab"}, "along_the_path": {"before": {"eV_against_the_top_on_the_structures_mesh": -2.32, "parting_C10–H12_Å": 1.1, "bonded": "it lies clear of the slab"}, "top": {"eV_against_the_top_on_the_structures_mesh": 0.0, "parting_C10–H12_Å": 1.94, "bonded": "H to 1 Si"}, "after": {"eV_against_the_top_on_the_structures_mesh": -0.17, "parting_C10–H12_Å": 2.85, "bonded": "H to 1 Si"}}, "at_the_top": {"bonds_to_the_slab_Å": {"H12–Si(s)": [1.59]}, "own_bonds_Å": {"Pt1–C2": 2.1, "Pt1–C6": 2.08, "Pt1–C10": 1.95, "Pt1–C14": 2.37, "Pt1–C16": 2.36, "C14–C16": 1.42, "Pt1–C18": 2.33, "C16–C18": 1.44, "Pt1–C20": 2.33, "C18–C20": 1.42, "Pt1–C22": 2.34, "C14–C22": 1.44, "C20–C22": 1.43}, "bader_charge_e": -0.13, "bader_charges_e": {"Pt1": 0.53, "C2": -0.08, "C6": -0.08, "C10": -0.16, "C14": -0.08, "C16": -0.07, "C18": -0.11, "C20": -0.08, "C22": -0.09}, "work_function_eV": {"the_layer_alone": 4.97, "with_it": 3.9}, "wavenumbers_cm-1": "142i 27 40 46 71 81 97 129 154 161 182 237 246 257 272 275 288 323 471 520 541 564 572 727 753 786 795 808 813 814 817 835 839 861 868 892 898 906 987 1006 1044 1047 1109 1204 1209 1235 1244 1326 1336 1338 1404 1406 1416 1418 1419 1433 2948 2963 2969 3039 3055 3061 3066 3101 3135 3137 3146 3150 3158", "to_the_nearest_spectators_Å": ["H11–I(l) 2.82", "H23–I(l) 2.97", "H9–I(l) 2.99"], "structure_Å": "Pt1 0.00 0.00 4.76; C2 1.85 0.02 5.77; H3 2.56 0.70 5.29; H4 1.64 0.35 6.79; H5 2.25 -1.00 5.76; C6 0.22 2.06 4.77; H7 -0.03 2.41 5.79; H8 -0.46 2.50 4.04; H9 1.26 2.35 4.53; C10 1.12 -0.11 3.17; H11 1.37 -1.11 2.81; H12 0.79 -0.07 1.25; H13 1.82 0.69 2.92; C14 -1.39 -1.93 4.68; H15 -1.20 -2.75 4.00; C16 -0.89 -1.80 6.01; H17 -0.24 -2.50 6.51; C18 -1.38 -0.56 6.55; H19 -1.19 -0.18 7.55; C20 -2.19 0.06 5.56; H21 -2.69 1.02 5.65; C22 -2.19 -0.77 4.40; H23 -2.71 -0.56 3.47; Si(s) 1.11 -0.23 -0.30; I(l) 0.56 -3.44 1.44; I(l) -3.22 -2.71 1.47; I(l) 1.63 3.56 1.83"}}, "notes": ["Pt(CH3)3(Cp)* is bound differently on the clean face (C to 1 Si), so the two faces' values are of unlike states.", "In RPBE the reactant lies above the free molecule at this structure, so barriers and rates from that state mean little there."], "doubts": ["Some of these results are doubtful; see the notes after them."], "notes_on_the_results": {"doubts": ["Pt(CH3)3(Cp)*, with the layer, moves an atom of the slab by about 0.87 Å, so it doesn't simply lie on the face as that was cut."]}, "run_times": ["a search for a fragment's layers with the learned potential PET-MAD (116 atoms): 3,617 s on 16 vCPUs (AMD EPYC).", "anneals by molecular dynamics, and relaxations with a learned potential, and not DFT (105 atoms): 71 s on one shared H100.", "relaxations with a learned potential, and not DFT (105 atoms): 2 s on one shared H100.", "rev-vdW-DF2 relaxation of a slab in our DFT code, 5 runs (105 atoms): 130 to 336 s each on 16 vCPUs (AMD EPYC, Intel Xeon).", "rev-vdW-DF2 single point on a slab in our DFT code, with a search for lower electronic states, 4 runs (105 to 128 atoms): 71 to 612 s each on 16 vCPUs (AMD EPYC, Intel Xeon).", "a search for a fragment's poses with the learned potential PET-MAD (119 atoms): 1,479 s on 16 vCPUs (Intel Xeon).", "a search for a step's saddles with the learned potential PET-MAD, 2 runs (119 to 128 atoms): 1,613 to 3,587 s each on 16 vCPUs (AMD EPYC).", "a search for a fragment's poses among spectators with the learned potential PET-MAD (128 atoms): 960 s on 16 vCPUs (Intel Xeon).", "rev-vdW-DF2 search for a saddle and its ends in our DFT code, with the learned potential PET-MAD choosing the steps (128 atoms): 3,713 s on 16 vCPUs (Intel Xeon).", "r²SCAN+rVV10 single point on a slab in our DFT code, with a search for lower electronic states, 2 runs (105 to 128 atoms): 316 to 340 s each on 16 vCPUs (Intel Xeon).", "optB88-vdW single point on a slab in our DFT code, with a search for lower electronic states, 2 runs (105 to 128 atoms): 61 to 160 s each on 16 vCPUs (AMD EPYC, Intel Xeon).", "RPBE single point on a slab in our DFT code, with a search for lower electronic states, 2 runs (105 to 128 atoms): 36 to 77 s each on 16 vCPUs (AMD EPYC, Intel Xeon).", "rev-vdW-DF2 force constants of an adsorbate by finite differences in our DFT code, 4 runs (128 atoms): 2,390 to 5,003 s each on 16 vCPUs (Intel Xeon)."]}